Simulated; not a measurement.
{"formula": "Y2Cu3Au", "space_group": "Fmmm", "property": "electric field gradients and quadrupole couplings", "method": {"name": "r²SCAN", "program": "dft", "known_error": "These runs use's own PAW data, which differ from the ground state's."}, "notes": ["The gradients are for atoms at rest. Vzz is the tensor's principal value of largest size. A coupling is the size of eQVzz/h, for the isotope's tabulated quadrupole moment Q (Stone, IAEA, INDC(NDS)-0833, 2021). A site's number counts its element's sites in the structure's order.", "Spin–orbit coupling is left out, which can move the gradients at and beside Au. In our tests it moved some heavy elements' by next to nothing, and Bi's in Bi₂Se₃ by over half."], "values": {"sites": {"Y1": {"Vzz_1e21_V_per_m2": -2.55, "asymmetry": 0.67}, "Y2": {"Vzz_1e21_V_per_m2": -3.24, "asymmetry": 0.53}, "Cu1": {"Vzz_1e21_V_per_m2": 6.36, "asymmetry": 0.19, "isotope": "63Cu", "quadrupole_coupling_size_MHz": 33.8, "highest_NQR_line_MHz": 17.0}, "Cu2": {"Vzz_1e21_V_per_m2": 6.18, "asymmetry": 0.23, "isotope": "63Cu", "quadrupole_coupling_size_MHz": 32.9, "highest_NQR_line_MHz": 16.6}, "Au": {"Vzz_1e21_V_per_m2": 32.9, "asymmetry": 0.05, "Vzz_axis": "along a", "isotope": "197Au", "quadrupole_coupling_size_MHz": 436, "highest_NQR_line_MHz": 218}}}, "structure": {"cell": {"a": 7.122, "b": 8.633, "c": 14.931}, "sites": [["Y", "8f", 0.25, 0.25, 0.25], ["Y", "8g", 0.2484, 0, 0], ["Cu", "8i", 0, 0, 0.161], ["Cu", "16m", 0, 0.2419, 0.0807], ["Au", "8i", 0, 0, 0.3331]], "relaxed_in": "r²SCAN", "starting_structure": "a calculated one from the Alexandria database"}, "ground_state": {"method": "r²SCAN", "program": "dft", "energy_above_hull_meV_per_atom": 47, "magnetic_order": "none"}, "notes_on_the_results": {"notes": ["By Löwdin's projections in the DFT code, Au's d orbitals hold 9.62 electrons, and dxy + dx²−y² − (dxz + dyz)/2 − dz² is −0.02, with z along the axis of Vzz. These counts move charge from anions to cations, so they compare only between sites with like neighbours, and to about 0.03 electron. A positive imbalance makes Vzz more positive, but uneven p orbitals, which aren't counted, often outweigh it.", "The gradient at Au is less sure than the known error says. Those of linear gold(I) were 11 to 38% too small, and those of square-planar gold(III) up to 1.9 mm/s off, most of all where the measured one is near zero.", "At Y1, Y2, Cu1 and Cu2, a coarser mesh of k-points may change the gradient by up to a quarter, or by 0.04 × 10²¹ V/m² where it is small."]}, "run_times": {"this_property": ["r²SCAN single point with electric field gradients (12 atoms, 972 k-points): 94 s on 4 vCPUs (Intel Xeon).", "r²SCAN single point with electric field gradients on a coarser k-mesh as a check (12 atoms, 384 k-points): 54 s on 4 vCPUs (Intel Xeon).", "r²SCAN single point (12 atoms, 384 k-points): 2.1 min on 4 vCPUs (Intel Xeon).", "Together these used 18 vCPU-minutes."]}}